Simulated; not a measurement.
{"formula": "Na3LiP2O7", "space_group": "C222_1", "property": "lattice thermal conductivity", "of": {"temperature_K": 300}, "method": {"name": "the phonons' Boltzmann equation with three-phonon, four-phonon and isotope scattering, and wave-like tunnelling between branches, on forces from r²SCAN", "program": "The DFT code, and phono3py 4.13, with our own scripts for the force constants, the four-phonon rates and the isotopes' scattering", "known_error": "In our test of r²SCAN near 300 K on 7 crystals with such strongly damped phonons, it was typically a factor of 1.4 from the measured value, and mostly too low. Our first tests had four-phonon rates from the quartic constants alone. With this record's method, on r²SCAN's or r²SCAN+rVV10's forces from the DFT code, 68 crystals' conductivities near 300 K lay a median of 12% above their measured values, and missed them by a factor of 1.3 on average. Most of those have no molecular ion."}, "notes": ["The crystal is taken as perfectly ordered, and any mixing of its elements on one kind of site, as in a solid solution, would usually lower the conductivity, and greatly if their masses differ widely.", "The conductivity is a mean over directions, for the perfect lattice as it is at 0 K, whether or not that survives to this temperature.", "The force constants were fitted to the forces in 70 randomly displaced supercells, with Born charges found by perturbation theory with r²SCAN.", "The strongest bonds set the cubic forces' share, which says little of a loosely held atom.", "The carriers' medians are weighted by the heat that each mode carries, and that of the free path needn't be the product of the other two. These medians follow whichever modes still carry the heat, so more scattering can raise them.", "Branches are counted from the lowest at each wavevector.", "The phonons' mesh has 210 wavevectors, and a listed mode's share of the heat is that of all its equivalent wavevectors together. The modes nearest Γ also stand for the longer waves that the mesh misses, so their shares, and those of the lowest frequencies, depend on the mesh. The four-phonon rates are sampled at random, so the lifetime and share of a mode that is scattered mostly that way can be far off.", "Tunnelling between branches is in the conductivity, and is left out of the shares of the heat and of the medians.", "An element's sites are numbered in the order in which the structure lists them.", "Wavevectors q are in the reciprocal axes of the conventional cell.", "The remaining notes are on the crystal's structure and ground state.", "The gap in r²SCAN is typically 20 to 30% too narrow, by our tests."], "caution": "Some of these results are doubtful; see the notes after them.", "structure": {"cell": {"a": 5.485, "b": 9.108, "c": 12.2}, "sites": [["Na", "4a", 0.1544, 0, 0], ["Na", "8c", 0.1271, 0.3268, 0.8802], ["Li", "4b", 0, 0.0399, 0.25], ["P", "8c", 0.1419, 0.3326, 0.1481], ["O", "4b", 0, 0.4097, 0.25], ["O", "8c", 0.0429, 0.3254, 0.4442], ["O", "8c", 0.147, 0.0621, 0.6276], ["O", "8c", 0.227, 0.1821, 0.1871]], "relaxed_in": "r²SCAN", "starting_structure": "a calculated one from the Materials Project"}, "values": {"conductivity_W_per_m_K": 1.0, "conductivity_by_axis_W_per_m_K": {"a": 1.2, "b": 0.86, "c": 1.1}, "isotopically_pure_conductivity_W_per_m_K": 1.0, "conductivity_in_100_nm_grains_W_per_m_K": 1.0, "conductivity_by_axis_within_one_100_nm_grain_W_per_m_K": {"a": 1.1, "b": 0.83, "c": 1.0}, "frequency_below_which_heat_is_carried_in_100_nm_grains_cm-1": {"50%": 77, "90%": 493}, "percent_of_heat_by_the_lowest_three_branches_in_100_nm_grains": 44, "lattice_thermal_diffusivity_mm2_per_s": 0.42, "isochoric_heat_capacity_MJ_per_m3_K": 2.46, "heat_carriers": {"median_free_path_nm": null, "median_speed_km_per_s": 2.1, "median_lifetime_ps": null, "percent_of_heat_capacity_that_carries_half_the_heat": null}, "frequency_below_which_heat_is_carried_cm-1": {"50%": 72, "90%": 480}, "percent_of_heat_by_frequency_cm-1": {"0 to 100": 60, "100 to 200": 22, "200 to 300": 4, "300 to 400": 2, "400 to 500": 2, "500 to 600": 4, "over 600": 5}, "percent_of_heat_by_branch": {"1": 14, "2": 21, "3": 12, "4": 7, "5": 5, "6": 2, "7 to 78": 41}, "modes_that_carry_the_most_heat": [{"branch": 3, "at": "q = (0, 1/5, 0)", "equivalent_wavevectors": 2, "frequency_cm-1": 41, "speed_km_per_s": 5.3, "lifetime_ps": null, "percent_of_heat": null}, {"branch": 2, "at": "q = (0, 1/5, 1/3)", "equivalent_wavevectors": 4, "frequency_cm-1": 42, "speed_km_per_s": 3.4, "lifetime_ps": null, "percent_of_heat": null}, {"branch": 2, "at": "q = (0, 0, 1/3)", "equivalent_wavevectors": 2, "frequency_cm-1": 34, "speed_km_per_s": 3.6, "lifetime_ps": null, "percent_of_heat": null}, {"branch": 2, "at": "q = (1/7, 0, 0)", "equivalent_wavevectors": 2, "frequency_cm-1": 34, "speed_km_per_s": 3.6, "lifetime_ps": null, "percent_of_heat": null}, {"branch": 2, "at": "q = (1/7, 1/5, 0)", "equivalent_wavevectors": 4, "frequency_cm-1": 38, "speed_km_per_s": 3.2, "lifetime_ps": null, "percent_of_heat": null}, {"branch": 4, "at": "q = (0, 0, 1/3)", "equivalent_wavevectors": 2, "frequency_cm-1": 55, "speed_km_per_s": 5.0, "lifetime_ps": null, "percent_of_heat": null}, {"branch": 1, "at": "q = (0, 0, 1/3)", "equivalent_wavevectors": 2, "frequency_cm-1": 26, "speed_km_per_s": 2.9, "lifetime_ps": null, "percent_of_heat": null}, {"branch": 2, "at": "q = (1/7, 0, 1/3)", "equivalent_wavevectors": 4, "frequency_cm-1": 45, "speed_km_per_s": 3.2, "lifetime_ps": null, "percent_of_heat": null}], "heat_capacity_weighted_anharmonic_linewidth_percent_of_frequency": 5.1, "cubic_forces_at_classical_thermal_displacements_percent_of_harmonic": 15, "four_phonon_percent_of_heat_carrying_phonons_scattering": 28, "tunnelling_percent_of_conductivity": 49}, "ground_state": {"method": "r²SCAN", "program": "dft", "energy_above_hull_meV_per_atom": 0, "magnetic_order": "none"}, "notes_on_the_results": {"notes": ["The isotopes' scattering is by Tamura's formula, with each atom's density of modes from our own sum over 12,820 wavevectors, in place of phono3py's widths.", "The four-phonon rates are our own sum of the golden rule. Beside the quartic constants, their amplitude has the cubic ones in second order, which cancel much of the quartic term where stiff bonds swing.", "Resonances, which the three-phonon rates already count, are subtracted from the four-phonon ones, and a rate that then falls below zero is set to zero.", "The conductivity along c may not be converged, since the mesh of phonons has no more wavevectors along c than the coarser one that checks it.", "In a piezoelectric crystal single modes' lifetimes are sensitive to the dynamical quadrupoles, which are left out. So the listed modes have no lifetimes or shares of the heat, and only the speed is given for the carriers.", "The conductivity would be 24% higher without four-phonon scattering, and unchanged in the relaxation-time approximation.", "Our own correction for the longest sound waves, which phono3py's mesh samples poorly, gives 7% of the conductivity.", "The grains' walls are taken to scatter every phonon. The conductivity in grains includes 0.51 W/(m K) of tunnelling, which was calculated again with the walls' scattering added to the modes' widths. The values by axis within one grain include tunnelling.", "Tunnelling isn't calculated again for the mean values without four-phonon scattering and with one isotope of each element, but is held at 0.51 W/(m K).", "By the fitted force constants, the lowest optical mode at Γ is 59 cm⁻¹, with 66% of its kinetic energy on Na (52% on Na1 and 14% on Na2) and 24% on O (12% on O4); and the lowest mode of the waves that double the cell, at q = (0, 0, 1/2), is 39 cm⁻¹, moving the atoms mostly along b, with 44% of its kinetic energy on O (13% on O4 and 13% on O2), 30% on Na (19% on Na2 and 11% on Na1) and 23% on P. Under 40 cm⁻¹ the fit can be off by tens of cm⁻¹, and can hide a weak instability. A mode can be low because its atoms are heavy, so these shares needn't show which atom is held most loosely.", "At 300 K its phonons are strongly damped. Heat then also shifts their frequencies, which is left out, and can change the value by a third or more.", "A separate calculation of its harmonic spectrum, by frozen waves, found no imaginary mode at its own wavevectors."]}, "run_times": {"this_property": ["Drawing of randomly displaced supercells: 3 s on 4 vCPUs (AMD EPYC).", "r²SCAN single point, 66 runs: from 6 s (78 atoms, 4 k-points) to 26 s (130 atoms, 2×2×2 k-mesh) on 16 vCPUs, summing to 12 min.", "r²SCAN single point, 8 runs (78 atoms, 3 k-points): 15 to 17 s each on 4 vCPUs (AMD EPYC), summing to 2.1 min.", "r²SCAN DFPT permittivity and Born charges with their ground state (26 atoms, 30 k-points, further k-points of its own for the field's response): 17 s on 16 vCPUs (AMD EPYC).", "phono3py and our own script, phonon Boltzmann transport with three-phonon scattering and randomly sampled four-phonon processes, after a fit of force constants to given forces (26 atoms, 210 three-phonon q-points): 20 min on 16 vCPUs (AMD EPYC).", "Together these used 8.7 vCPU-hours."]}}